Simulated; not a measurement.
{"formula": "ScMnPt2", "space_group": "I4/mmm", "property": "electric field gradients and quadrupole couplings", "method": {"name": "r²SCAN", "program": "dft", "known_error": "These runs use the DFT code's usual PAW data, as the ground state did."}, "notes": ["The gradients are for atoms at rest. Vzz is the tensor's principal value of largest size. A coupling is the size of eQVzz/h, for the isotope's tabulated quadrupole moment Q (Stone, IAEA, INDC(NDS)-0833, 2021).", "Spin–orbit coupling is left out, which can move the gradients at and beside Pt. In our tests it moved some heavy elements' by next to nothing, and Bi's in Bi₂Se₃ by over half.", "We haven't compared a gradient at Pt with measurement, so the known error doesn't cover it.", "The gradients are those of the magnetic state, whose order, uneven filling of the orbitals or slight distortion can give a site a gradient or an asymmetry that the structure's symmetry forbids. Where it makes a site's atoms differ, the largest is given. An NQR line leaves out the hyperfine field of that order, which would split it.", "The remaining notes are on the crystal's structure and ground state.", "r²SCAN can give a metal moments that are too large, or that the real one lacks, and can choose the wrong order."], "caution": "Some of these results are doubtful; see the notes after them.", "structure": {"cell": {"a": 4.183, "c": 7.37}, "sites": [["Sc", "2a", 0, 0, 0], ["Mn", "2b", 0, 0, 0.5], ["Pt", "4d", 0, 0.5, 0.25]], "relaxed_in": "r²SCAN", "starting_structure": "a calculated one from the Alexandria database"}, "values": {"sites": {"Sc": {"Vzz_1e21_V_per_m2": -1.13, "asymmetry": 0.0, "isotope": "45Sc", "quadrupole_coupling_size_MHz": 6.03, "highest_NQR_line_MHz": 1.29}, "Mn": {"Vzz_1e21_V_per_m2": -2.07, "asymmetry": 0.0, "isotope": "55Mn", "quadrupole_coupling_size_MHz": 16.5, "highest_NQR_line_MHz": 4.96}, "Pt": {"Vzz_1e21_V_per_m2": 7.31, "asymmetry": 0.0, "Vzz_axis": "along c"}}}, "ground_state": {"method": "r²SCAN", "program": "dft", "energy_above_hull_meV_per_atom": 35, "magnetic_order": "ferromagnetic"}, "notes_on_the_results": {"notes": ["By Löwdin's projections in the DFT code, Pt's d orbitals hold 9.06 electrons, and dxy + dx²−y² − (dxz + dyz)/2 − dz² is −0.05, with z along the axis of Vzz. These counts move charge from anions to cations, so they compare only between sites with like neighbours, and to about 0.03 electron. A positive imbalance makes Vzz more positive, but uneven p orbitals, which aren't counted, often outweigh it.", "The gradient at Pt is what is left of large parts that cancel.", "At Sc and Mn, a coarser mesh of k-points may change the gradient by up to a quarter, or by 0.04 × 10²¹ V/m² where it is small.", "The remaining notes are on the crystal's structure and ground state.", "The crystal lies 35 meV per atom above another structure of this formula, one from OQMD in space group P4/mmm."]}, "run_times": {"this_property": ["r²SCAN single point with electric field gradients (4 atoms, 16,000 k-points, spin-polarised): 41 s on 16 vCPUs (Intel Xeon).", "r²SCAN single point with electric field gradients on a coarser k-mesh as a check (4 atoms, 6,400 k-points, spin-polarised): 1.9 min on 4 vCPUs (Intel Xeon).", "r²SCAN single point (4 atoms, 3,456 k-points, spin-polarised): 57 s on 4 vCPUs (AMD EPYC).", "Together these used 23 vCPU-minutes."]}}